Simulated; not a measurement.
{"material": "amorphous SiO₂/largely crystalline HfO₂ with an oxide layer of 75% Al and 25% B", "family": "dipole layers between amorphous silica and largely crystalline hafnia", "design": {"dopant": "Al", "codopant": "B", "share": 25}, "added_cations_1e14_per_cm2": {"Al": 5.44, "B": 1.81}, "method": "Learned potentials made this structure. NEP89 quenched the two films, and PET-MAD relaxed them, and then, with every mass set to 25 u, melted the middle of the stack at 5000 K, held it at 3200 K for 4.5 ps, cooled it to 1400 K in 9 ps and then to 100 K, and relaxed it. r²SCAN at 500 eV (PAW, Γ point, dipole correction) then relaxed it for up to 12 steps, towards 0.12 eV/Å. Atoms tagged 0 stayed where the potentials put them, and those tagged 2 moved as one body. The undoped stacks' and crystalline oxides' values were calculated beforehand in the DFT code, with the same PAW files. A threshold shift is the vacuum step of a blank, which is the same stack with a layer of HfO₂, less this stack's.", "check_against_measurements": "This method missed its check: for six elements, differences between mean shifts were 0.32 V off, where 0.25 was allowed and predicting no change gives 0.44. That supports a large change's direction, and not its size. The other quantities are unchecked. Measured with Al alone, in other stacks: +40 mV for each 10¹⁴/cm² (Suarez-Segovia et al., IEEE Electron Device Letters), and +0.12 V for 0.56 nm of its oxide (Zheng et al., IEEE Transactions on Electron Devices, 2022). No measured shift was compared for B.", "limits": "There is no silicon channel, gate metal or fixed charge, and the layer was put at the interface by hand. The potentials have no explicit long-range electrostatics. PET-MAD's energies favour large dipoles more than r²SCAN's do, so it probably exaggerates differences between layers. The slab's free faces can set its gap. The melt's height is fixed by an assumed volume for each oxide, which the added thickness mostly repeats.", "note": "This is one small glass. Its step scatters from glass to glass by 0.6 to 1.2 V, depending on the layer, so only the mean of many is a prediction. A state's shares are as the DFT code divides it among the atoms, and another division would give other shares.", "zero_of_the_shifts": "The blank only adds HfO₂ to HfO₂, which should shift nothing, yet its vacuum step lies 0.26 ± 0.05 V from that of the stack with no layer, for an unknown cause. So the zero of these shifts is unsure by about that much, and those from the blank were mostly more negative than the measured ones.", "threshold_shift_of_all_cells_V": {"mean": 0.13, "standard_error": 0.077, "cells": 128, "mean_from_the_stack_with_no_layer": 0.394}, "r2SCAN": {"vacuum_step_hafnia_less_silica_eV": -2.084, "slab_gap_eV": 3.94, "highest_filled_state_shares": {"O": 0.96, "Si": 0.01, "Hf": 0.02, "Al": 0.02, "B": 0.0}, "lowest_empty_state_shares": {"O": 0.39, "Si": 0.0, "Hf": 0.6, "Al": 0.0, "B": 0.0}, "threshold_shift_V": 0.466, "largest_force_left_eV_per_angstrom": 0.08, "dopants": {"Al": {"effective_coordination_number": 3.93, "oxygen_bond_angstrom": 1.754, "share_of_its_oxygens_on_Si": 0.35, "share_of_its_oxygens_on_Hf": 0.65}, "B": {"effective_coordination_number": 2.93, "oxygen_bond_angstrom": 1.372, "share_of_its_oxygens_on_Si": 0.5, "share_of_its_oxygens_on_Hf": 0.5}}, "Si_O_Si_bridges": 41, "oxygens_on_one_Si": 14, "O_O_bonds": 0}, "structure_from_the_learned_potentials": {"cell_angstrom": [10.5, 10.5, 28.0], "elements": "O O O O Si O Si O O O O O Si O O Si Si Si O Si Si O O O Si O Si O O Si O O O Si O O O O O Si Si O O Si O O O O O Si Si O O O O O O Si Si O Si O O O Si Si O O Si O O Si O O Hf Hf O O O O O O O O O Hf Hf O Hf O Hf Hf Hf Hf O O Hf O Hf O O O O O O O O Hf Hf O Hf Hf Hf O O O Hf O O O O O O Hf O Hf O O O O O O Hf Hf O O O Hf O O O O Hf Hf O O Al Al O O O O O B O O O Al O Al B O Al Al", "tags": "10110000110111101011100100001110110111110001000101110100000011100101001011211212112221121211122221221211121222221122222121121111121221211112221211111111111111111111", "positions_angstrom": [[4.578, 8.294, 9.829], [8.443, 6.073, 7.588], [4.594, 5.017, 12.994], [5.426, 10.136, 11.639], [9.724, 2.888, 8.069], [2.887, 0.908, 7.773], [4.263, 3.494, 6.741], [10.034, 6.24, 5.578], [0.811, 9.066, 9.911], [0.792, 6.11, 16.251], [4.219, 4.968, 6.074], [8.501, 7.828, 12.425], [3.352, 1.856, 9.04], [4.709, 5.767, 10.382], [0.593, 3.803, 11.556], [7.697, 0.242, 5.599], [0.23, 0.797, 13.786], [8.454, 5.959, 5.954], [6.87, 1.828, 10.779], [1.557, 2.452, 11.58], [5.272, 5.991, 11.928], [3.634, 6.554, 7.936], [2.22, 6.694, 5.772], [8.742, 3.431, 11.604], [1.938, 1.7, 6.687], [7.77, 4.581, 5.364], [6.352, 8.117, 5.858], [4.83, 7.526, 5.714], [6.89, 5.762, 11.949], [5.927, 0.561, 10.404], [8.817, 6.283, 10.216], [3.028, 2.708, 5.985], [8.912, 8.815, 8.755], [8.674, 5.267, 8.97], [8.655, 2.882, 6.881], [9.111, 2.023, 9.323], [4.966, 7.564, 12.307], [1.733, 0.771, 14.563], [0.611, 1.312, 12.274], [8.037, 2.812, 10.277], [7.491, 9.409, 8.242], [9.236, 10.458, 5.155], [0.541, 7.594, 7.672], [2.275, 6.723, 16.261], [6.641, 9.567, 5.126], [3.904, 3.24, 8.333], [10.012, 4.357, 8.704], [6.75, 10.03, 9.501], [6.643, 8.289, 7.441], [3.85, 6.856, 9.514], [8.362, 6.391, 11.789], [2.916, 9.179, 11.602], [7.672, 0.173, 7.233], [2.169, 7.75, 14.978], [0.144, 10.117, 7.44], [0.609, 8.67, 5.271], [5.844, 3.1, 6.57], [0.024, 8.908, 8.52], [0.727, 7.261, 6.072], [7.322, 1.73, 5.046], [1.725, 8.239, 10.982], [2.119, 2.081, 10.087], [2.371, 6.975, 10.188], [1.306, 0.767, 5.515], [0.179, 10.134, 5.81], [4.504, 8.827, 11.399], [0.671, 2.4, 7.488], [0.901, 7.68, 12.239], [3.73, 6.478, 6.338], [7.495, 7.1, 5.312], [4.601, 1.131, 9.717], [7.357, 3.101, 5.953], [7.345, 4.893, 18.359], [10.278, 2.098, 19.308], [7.457, 7.192, 22.526], [1.781, 3.058, 18.716], [7.116, 1.397, 15.467], [8.604, 1.942, 22.953], [2.272, 1.037, 18.941], [8.931, 3.693, 21.14], [6.044, 0.069, 17.657], [7.847, 8.975, 19.361], [3.354, 5.438, 22.951], [0.957, 3.689, 20.948], [0.918, 8.941, 22.906], [7.477, 0.367, 18.912], [6.021, 10.3, 15.55], [8.606, 8.94, 22.954], [5.637, 3.668, 18.804], [6.205, 3.694, 20.941], [4.404, 7.346, 18.211], [0.468, 0.068, 18.39], [0.302, 6.767, 18.285], [7.457, 3.692, 22.527], [3.36, 8.945, 22.95], [6.164, 8.943, 22.895], [4.796, 8.944, 21.42], [8.704, 3.384, 16.747], [10.048, 8.942, 21.431], [3.359, 1.942, 22.949], [7.866, 5.872, 15.594], [3.676, 3.692, 21.132], [7.491, 2.421, 19.037], [3.637, 0.962, 16.439], [0.017, 8.738, 19.138], [3.68, 7.192, 21.14], [9.858, 1.786, 14.698], [4.796, 1.944, 21.42], [7.46, 0.191, 22.527], [0.915, 1.943, 22.908], [10.048, 1.943, 21.432], [2.21, 3.69, 22.53], [4.003, 0.208, 18.296], [4.136, 8.93, 16.819], [8.929, 7.195, 21.135], [6.159, 5.443, 22.898], [2.21, 7.192, 22.531], [6.206, 7.19, 20.939], [0.958, 7.195, 20.946], [4.841, 5.516, 19.302], [3.679, 0.195, 21.133], [1.467, 9.846, 16.941], [3.555, 3.671, 17.966], [2.214, 0.192, 22.532], [7.551, 4.121, 9.386], [7.638, 7.085, 19.062], [1.197, 2.395, 16.966], [9.049, 0.561, 17.506], [2.283, 7.224, 17.86], [0.912, 5.446, 22.899], [9.017, 7.134, 17.288], [8.602, 5.445, 22.95], [4.793, 5.442, 21.422], [2.884, 9.666, 15.364], [6.164, 1.945, 22.894], [6.259, 7.288, 17.72], [9.331, 5.741, 19.414], [9.099, 3.722, 18.725], [4.439, 8.968, 19.351], [8.932, 0.192, 21.141], [0.958, 0.191, 20.951], [6.207, 0.191, 20.941], [0.599, 6.631, 13.824], [10.044, 5.445, 21.426], [4.873, 1.831, 19.306], [7.336, 9.111, 14.852], [2.349, 1.989, 15.733], [4.067, 4.253, 16.383], [9.593, 5.426, 12.543], [5.753, 3.922, 16.67], [2.817, 2.808, 12.473], [4.485, 10.047, 14.334], [9.476, 7.441, 14.927], [9.849, 4.164, 11.897], [3.277, 3.385, 15.106], [1.816, 5.21, 13.764], [3.724, 5.977, 16.298], [7.37, 4.56, 16.565], [10.049, 9.85, 13.743], [8.709, 8.746, 13.895], [8.746, 6.822, 15.94], [0.623, 4.66, 18.435], [3.17, 4.159, 13.459], [8.734, 1.7, 16.024]]}, "structure_after_r2SCAN": {"cell_angstrom": [10.5, 10.5, 28.0], "elements": "O O O O Si O Si O O O O O Si O O Si Si Si O Si Si O O O Si O Si O O Si O O O Si O O O O O Si Si O O Si O O O O O Si Si O O O O O O Si Si O Si O O O Si Si O O Si O O Si O O Hf Hf O O O O O O O O O Hf Hf O Hf O Hf Hf Hf Hf O O Hf O Hf O O O O O O O O Hf Hf O Hf Hf Hf O O O Hf O O O O O O Hf O Hf O O O O O O Hf Hf O O O Hf O O O O Hf Hf O O Al Al O O O O O B O O O Al O Al B O Al Al", "tags": "10110000110111101011100100001110110111110001000101110100000011100101001011211212112221121211122221221211121222221122222121121111121221211112221211111111111111111111", "positions_angstrom": [[4.558, 8.317, 9.82], [8.443, 6.073, 7.588], [4.653, 4.988, 12.916], [5.429, 10.139, 11.626], [9.724, 2.888, 8.069], [2.887, 0.908, 7.773], [4.263, 3.494, 6.741], [10.034, 6.24, 5.578], [0.829, 9.07, 9.901], [0.886, 6.086, 16.061], [4.219, 4.968, 6.074], [8.521, 7.848, 12.328], [3.36, 1.856, 9.019], [4.752, 5.783, 10.335], [0.596, 3.808, 11.495], [7.697, 0.242, 5.599], [0.308, 0.795, 13.647], [8.454, 5.959, 5.954], [6.86, 1.828, 10.77], [1.559, 2.461, 11.478], [5.317, 5.993, 11.875], [3.634, 6.554, 7.936], [2.22, 6.694, 5.772], [8.744, 3.411, 11.599], [1.938, 1.7, 6.687], [7.77, 4.581, 5.364], [6.352, 8.117, 5.858], [4.83, 7.526, 5.714], [6.928, 5.761, 11.911], [5.923, 0.56, 10.389], [8.853, 6.278, 10.187], [3.028, 2.708, 5.985], [8.912, 8.812, 8.758], [8.676, 5.259, 8.953], [8.655, 2.882, 6.881], [9.109, 2.022, 9.319], [4.996, 7.555, 12.278], [1.82, 0.753, 14.389], [0.63, 1.296, 12.132], [8.03, 2.807, 10.267], [7.491, 9.409, 8.242], [9.236, 10.458, 5.155], [0.541, 7.594, 7.672], [2.386, 6.675, 16.075], [6.641, 9.567, 5.126], [3.904, 3.24, 8.333], [10.012, 4.357, 8.704], [6.751, 10.021, 9.505], [6.643, 8.289, 7.441], [3.859, 6.868, 9.5], [8.394, 6.392, 11.744], [2.919, 9.157, 11.63], [7.672, 0.173, 7.233], [2.295, 7.702, 14.803], [0.144, 10.117, 7.44], [0.609, 8.67, 5.271], [5.844, 3.1, 6.57], [0.024, 8.908, 8.52], [0.727, 7.261, 6.072], [7.322, 1.73, 5.046], [1.734, 8.234, 10.968], [2.086, 2.097, 9.991], [2.388, 6.966, 10.193], [1.306, 0.767, 5.515], [0.179, 10.134, 5.81], [4.51, 8.829, 11.395], [0.671, 2.4, 7.488], [0.887, 7.669, 12.204], [3.73, 6.478, 6.338], [7.495, 7.1, 5.312], [4.587, 1.124, 9.72], [7.357, 3.101, 5.953], [7.469, 4.874, 18.164], [10.401, 2.079, 19.112], [7.583, 7.165, 22.328], [1.906, 3.031, 18.542], [7.198, 1.422, 15.271], [8.73, 1.915, 22.755], [2.38, 0.996, 18.749], [9.057, 3.666, 20.942], [6.144, 0.043, 17.462], [7.968, 8.963, 19.18], [3.48, 5.411, 22.753], [1.083, 3.662, 20.75], [1.044, 8.914, 22.708], [7.566, 0.349, 18.721], [6.11, 10.321, 15.369], [8.732, 8.913, 22.756], [5.767, 3.64, 18.61], [6.331, 3.667, 20.743], [4.516, 7.32, 18.01], [0.568, 0.06, 18.171], [0.419, 6.76, 18.112], [7.583, 3.665, 22.329], [3.486, 8.918, 22.752], [6.29, 8.916, 22.697], [4.922, 8.917, 21.222], [8.814, 3.377, 16.551], [10.174, 8.915, 21.233], [3.485, 1.915, 22.752], [7.952, 5.887, 15.43], [3.802, 3.665, 20.935], [7.619, 2.4, 18.847], [3.733, 0.918, 16.254], [0.138, 8.724, 18.946], [3.806, 7.166, 20.942], [9.959, 1.812, 14.545], [4.922, 1.917, 21.222], [7.586, 0.164, 22.329], [1.041, 1.916, 22.71], [10.174, 1.916, 21.234], [2.336, 3.664, 22.332], [4.107, 0.172, 18.106], [4.204, 8.905, 16.644], [9.055, 7.168, 20.937], [6.286, 5.416, 22.7], [2.336, 7.165, 22.333], [6.332, 7.164, 20.741], [1.085, 7.168, 20.749], [4.966, 5.491, 19.109], [3.806, 0.168, 20.936], [1.541, 9.823, 16.728], [3.68, 3.627, 17.782], [2.34, 0.164, 22.334], [7.55, 4.122, 9.384], [7.751, 7.072, 18.877], [1.301, 2.354, 16.807], [9.134, 0.556, 17.31], [2.39, 7.188, 17.67], [1.038, 5.419, 22.701], [9.122, 7.12, 17.135], [8.728, 5.418, 22.752], [4.919, 5.414, 21.224], [2.97, 9.622, 15.15], [6.29, 1.918, 22.696], [6.372, 7.279, 17.54], [9.464, 5.712, 19.228], [9.232, 3.703, 18.516], [4.555, 8.933, 19.161], [9.058, 0.165, 20.943], [1.084, 0.164, 20.753], [6.333, 0.164, 20.743], [0.645, 6.543, 13.738], [10.17, 5.418, 21.228], [5.004, 1.793, 19.11], [7.439, 9.118, 14.749], [2.444, 1.948, 15.569], [4.183, 4.212, 16.201], [9.608, 5.412, 12.509], [5.87, 3.9, 16.48], [2.848, 2.773, 12.346], [4.578, 10.009, 14.157], [9.568, 7.469, 14.808], [9.853, 4.146, 11.86], [3.367, 3.338, 14.956], [1.888, 5.154, 13.628], [3.832, 5.931, 16.126], [7.478, 4.548, 16.368], [10.122, 9.858, 13.629], [8.8, 8.757, 13.776], [8.828, 6.834, 15.791], [0.766, 4.639, 18.245], [3.235, 4.11, 13.324], [8.815, 1.697, 15.839]]}, "run_times": ["melt and quench of 2 cells with the learned potential PET-MAD, 64 runs (164 atoms): 2,180 to 7,327 s each on 4 vCPUs (AMD EPYC, Intel Xeon).", "r²SCAN relaxation, 128 runs (164 atoms): 112 to 1,046 s each on 16 vCPUs (AMD EPYC, Intel Xeon).", "HSE06 single point, 4 runs (164 atoms): 366 to 703 s each on 16 vCPUs (AMD EPYC)."]}